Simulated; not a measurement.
{"material": "amorphous SiO₂/largely crystalline HfO₂ with an oxide layer of Li", "family": "dipole layers between amorphous silica and largely crystalline hafnia", "design": {"dopant": "Li", "codopant": null, "share": 50}, "added_cations_1e14_per_cm2": {"Li": 7.26}, "method": "Learned potentials made this structure. NEP89 quenched the two films, and PET-MAD relaxed them, and then, with every mass set to 25 u, melted the middle of the stack at 5000 K, held it at 3200 K for 4.5 ps, cooled it to 1400 K in 9 ps and then to 100 K, and relaxed it. r²SCAN at 500 eV (PAW, Γ point, dipole correction) then relaxed it for up to 12 steps, towards 0.12 eV/Å. Atoms tagged 0 stayed where the potentials put them, and those tagged 2 moved as one body. The undoped stacks' and crystalline oxides' values were calculated beforehand in the DFT code, with the same PAW files. A threshold shift is the vacuum step of a blank, which is the same stack with a layer of HfO₂, less this stack's.", "check_against_measurements": "This method missed its check: for six elements, differences between mean shifts were 0.32 V off, where 0.25 was allowed and predicting no change gives 0.44. That supports a large change's direction, and not its size. The other quantities are unchecked. No measured shift was compared for Li.", "limits": "There is no silicon channel, gate metal or fixed charge, and the layer was put at the interface by hand. The potentials have no explicit long-range electrostatics. PET-MAD's energies favour large dipoles more than r²SCAN's do, so it probably exaggerates differences between layers. The slab's free faces can set its gap. The melt's height is fixed by an assumed volume for each oxide, which the added thickness mostly repeats.", "note": "This is one small glass. Its step scatters from glass to glass by 0.6 to 1.2 V, depending on the layer, so only the mean of many is a prediction. A state's shares are as the DFT code divides it among the atoms, and another division would give other shares.", "zero_of_the_shifts": "The blank only adds HfO₂ to HfO₂, which should shift nothing, yet its vacuum step lies 0.26 ± 0.05 V from that of the stack with no layer, for an unknown cause. So the zero of these shifts is unsure by about that much, and those from the blank were mostly more negative than the measured ones.", "threshold_shift_of_all_cells_V": {"mean": -0.852, "standard_error": 0.079, "cells": 126, "mean_from_the_stack_with_no_layer": -0.586}, "r2SCAN": {"vacuum_step_hafnia_less_silica_eV": -1.213, "slab_gap_eV": 4.5, "highest_filled_state_shares": {"O": 0.95, "Si": 0.0, "Hf": 0.05, "Li": 0.0}, "lowest_empty_state_shares": {"O": 0.45, "Si": 0.01, "Hf": 0.53, "Li": 0.02}, "threshold_shift_V": -0.336, "largest_force_left_eV_per_angstrom": 0.114, "dopants": {"Li": {"effective_coordination_number": 3.62, "oxygen_bond_angstrom": 1.996, "share_of_its_oxygens_on_Si": 0.65, "share_of_its_oxygens_on_Hf": 0.61}}, "Si_O_Si_bridges": 43, "oxygens_on_one_Si": 11, "O_O_bonds": 0}, "structure_from_the_learned_potentials": {"cell_angstrom": [10.5, 10.5, 27.0], "elements": "O O Si O O O O O O O Si O O O Si Si O O Si Si O O Si Si O O Si O Si Si O Si Si Si Si Si O Si Si O Si O Si O O O O O Si O O O O O O Si O O O O O O O Si O O Si O O O O O Hf O O Hf O O O O O Hf Hf Hf O Hf O O O O Hf O O O Hf O O Hf Hf O O O O O O O Hf O O O Hf Hf Hf O O O O O O O O Hf O O O Hf Hf Hf O Hf O Hf O O Hf O O O O Hf Hf Hf O O Li Li O O O Li Li Li O Li Li Li", "tags": "010111010010110100001001011111000111000000000101000011110111110111111000211212212211112222212211112211211212211121122121221121121222211211221221111111111111", "positions_angstrom": [[8.918, 8.432, 8.191], [3.139, 0.4, 12.185], [9.775, 1.052, 6.957], [7.58, 9.968, 9.951], [9.822, 8.715, 10.583], [5.419, 0.639, 10.925], [4.837, 8.443, 7.789], [10.179, 6.4, 13.053], [6.283, 1.078, 8.405], [0.777, 1.049, 6.37], [6.543, 6.621, 13.824], [5.702, 6.305, 5.36], [0.492, 0.479, 11.051], [5.208, 6.65, 9.831], [7.134, 6.383, 6.233], [10.284, 9.685, 11.773], [3.78, 4.45, 5.106], [2.109, 9.531, 5.245], [1.842, 8.138, 6.086], [5.511, 2.351, 7.759], [9.698, 8.204, 14.816], [2.535, 3.349, 7.059], [4.111, 5.93, 5.756], [8.336, 3.648, 10.324], [6.579, 3.515, 7.536], [0.772, 8.827, 12.744], [0.269, 1.575, 9.831], [3.606, 5.418, 11.964], [0.378, 7.652, 13.807], [8.476, 8.633, 9.709], [4.159, 5.885, 7.38], [8.142, 3.76, 7.258], [2.794, 3.078, 8.628], [2.802, 1.742, 13.049], [2.575, 4.376, 11.321], [10.154, 4.873, 12.519], [8.94, 2.442, 6.658], [2.239, 0.499, 5.943], [9.228, 8.556, 6.6], [8.087, 7.658, 5.831], [5.133, 6.892, 8.223], [8.111, 5.044, 6.233], [3.501, 2.99, 5.795], [4.367, 2.756, 8.828], [4.866, 2.257, 6.285], [9.872, 2.686, 10.579], [2.849, 6.98, 5.437], [6.808, 4.628, 10.373], [3.508, 9.333, 8.118], [3.264, 0.193, 7.224], [6.653, 6.576, 7.775], [2.259, 8.384, 7.655], [7.732, 7.297, 10.197], [1.069, 4.668, 11.806], [2.966, 2.909, 11.924], [4.137, 10.09, 11.176], [0.204, 7.961, 6.143], [2.593, 4.331, 9.677], [7.449, 2.197, 10.514], [6.361, 6.393, 12.21], [4.56, 8.754, 11.904], [9.031, 10.205, 12.652], [8.663, 4.085, 8.769], [6.732, 0.849, 9.957], [3.5, 9.75, 9.681], [8.899, 4.687, 11.512], [6.65, 6.209, 10.612], [1.722, 1.986, 9.211], [1.283, 2.961, 16.963], [9.102, 10.183, 6.348], [2.8, 1.732, 5.012], [9.939, 0.973, 8.577], [10.312, 8.011, 21.561], [3.649, 7.552, 17.124], [9.269, 3.339, 16.361], [6.811, 2.764, 21.563], [1.64, 5.274, 18.284], [1.564, 4.057, 21.935], [3.311, 1.288, 20.174], [7.814, 5.702, 14.425], [10.31, 9.263, 19.977], [3.311, 2.762, 21.561], [4.974, 1.034, 15.662], [10.376, 9.694, 17.76], [9.889, 3.778, 13.715], [8.68, 6.86, 15.992], [8.562, 1.618, 21.988], [3.311, 6.539, 20.176], [6.812, 6.538, 20.175], [8.56, 9.307, 21.935], [8.562, 5.426, 20.463], [8.548, 0.16, 18.402], [10.312, 6.541, 20.172], [1.56, 1.616, 21.986], [0.119, 2.082, 15.403], [6.851, 6.382, 16.845], [8.688, 1.613, 14.444], [10.36, 4.286, 17.761], [3.312, 8.012, 21.563], [5.061, 1.616, 21.987], [1.614, 0.084, 18.37], [10.372, 5.887, 16.449], [10.311, 1.29, 20.175], [3.979, 1.995, 14.162], [6.379, 3.412, 13.332], [5.062, 6.866, 21.987], [7.891, 10.188, 14.328], [6.81, 9.262, 19.979], [10.31, 4.013, 19.981], [8.65, 8.358, 17.34], [7.044, 9.524, 17.884], [7.874, 3.528, 14.521], [6.813, 8.011, 21.562], [1.224, 8.284, 17.362], [4.32, 2.3, 17.071], [5.057, 4.057, 21.936], [8.558, 4.058, 21.937], [3.222, 4.985, 16.117], [6.812, 1.289, 20.176], [3.681, 10.161, 15.952], [8.564, 6.866, 21.988], [5.061, 0.176, 20.462], [6.827, 0.003, 16.19], [5.094, 10.124, 18.303], [3.311, 4.012, 19.978], [3.229, 3.79, 17.69], [6.746, 4.608, 17.72], [1.56, 0.177, 20.46], [4.906, 4.993, 18.314], [5.061, 5.427, 20.463], [5.061, 9.306, 21.936], [8.56, 0.177, 20.462], [6.811, 4.011, 19.98], [6.129, 0.323, 13.832], [3.216, 9.383, 17.74], [1.559, 9.307, 21.934], [6.546, 3.542, 16.073], [8.598, 5.126, 18.375], [3.312, 9.261, 19.978], [10.312, 2.762, 21.563], [1.973, 6.581, 16.546], [1.56, 5.427, 20.463], [1.56, 6.866, 21.988], [1.722, 7.126, 14.584], [4.106, 7.097, 11.312], [5.46, 4.441, 12.033], [10.333, 0.312, 16.143], [6.984, 8.158, 14.24], [5.144, 6.171, 14.46], [4.974, 4.118, 14.756], [3.384, 6.178, 13.721], [4.952, 6.465, 16.339], [1.336, 1.739, 13.778], [5.77, 1.756, 12.666], [5.278, 9.099, 13.542], [10.003, 1.9, 12.487]]}, "structure_after_r2SCAN": {"cell_angstrom": [10.5, 10.5, 27.0], "elements": "O O Si O O O O O O O Si O O O Si Si O O Si Si O O Si Si O O Si O Si Si O Si Si Si Si Si O Si Si O Si O Si O O O O O Si O O O O O O Si O O O O O O O Si O O Si O O O O O Hf O O Hf O O O O O Hf Hf Hf O Hf O O O O Hf O O O Hf O O Hf Hf O O O O O O O Hf O O O Hf Hf Hf O O O O O O O O Hf O O O Hf Hf Hf O Hf O Hf O O Hf O O O O Hf Hf Hf O O Li Li O O O Li Li Li O Li Li Li", "tags": "010111010010110100001001011111000111000000000101000011110111110111111000211212212211112222212211112211211212211121122121221121121222211211221221111111111111", "positions_angstrom": [[8.918, 8.432, 8.191], [3.155, 0.424, 12.135], [9.775, 1.052, 6.957], [7.622, 9.973, 9.949], [9.895, 8.709, 10.516], [5.431, 0.612, 10.884], [4.837, 8.443, 7.789], [10.194, 6.452, 12.898], [6.283, 1.078, 8.405], [0.777, 1.049, 6.37], [6.527, 6.657, 13.757], [5.702, 6.305, 5.36], [0.522, 0.502, 11.018], [5.216, 6.664, 9.825], [7.134, 6.383, 6.233], [10.345, 9.684, 11.703], [3.78, 4.45, 5.106], [2.109, 9.531, 5.245], [1.842, 8.138, 6.086], [5.511, 2.351, 7.759], [9.746, 8.217, 14.695], [2.535, 3.349, 7.059], [4.111, 5.93, 5.756], [8.322, 3.639, 10.318], [6.579, 3.515, 7.536], [0.86, 8.857, 12.658], [0.274, 1.592, 9.811], [3.581, 5.437, 11.915], [0.415, 7.671, 13.684], [8.513, 8.636, 9.708], [4.159, 5.885, 7.38], [8.142, 3.76, 7.258], [2.794, 3.078, 8.628], [2.828, 1.787, 12.953], [2.564, 4.401, 11.249], [10.173, 4.892, 12.48], [8.94, 2.442, 6.658], [2.239, 0.499, 5.943], [9.228, 8.556, 6.6], [8.087, 7.658, 5.831], [5.133, 6.892, 8.223], [8.111, 5.044, 6.233], [3.501, 2.99, 5.795], [4.367, 2.756, 8.828], [4.866, 2.257, 6.285], [9.86, 2.688, 10.554], [2.849, 6.98, 5.437], [6.816, 4.645, 10.337], [3.508, 9.333, 8.118], [3.264, 0.193, 7.224], [6.653, 6.576, 7.775], [2.259, 8.384, 7.655], [7.772, 7.3, 10.198], [1.048, 4.646, 11.712], [2.988, 2.927, 11.804], [4.15, 10.079, 11.162], [0.204, 7.961, 6.143], [2.584, 4.374, 9.61], [7.439, 2.192, 10.507], [6.338, 6.435, 12.15], [4.565, 8.762, 11.925], [9.069, 10.16, 12.562], [8.663, 4.085, 8.769], [6.749, 0.835, 9.942], [3.492, 9.729, 9.683], [8.857, 4.624, 11.567], [6.666, 6.225, 10.575], [1.727, 1.995, 9.206], [1.243, 3.024, 16.759], [9.102, 10.183, 6.348], [2.8, 1.732, 5.012], [9.939, 0.973, 8.577], [10.288, 8.081, 21.317], [3.642, 7.598, 16.969], [9.177, 3.361, 16.232], [6.787, 2.833, 21.32], [1.616, 5.332, 18.077], [1.54, 4.126, 21.691], [3.288, 1.358, 19.93], [7.816, 5.717, 14.28], [10.286, 9.332, 19.734], [3.288, 2.832, 21.318], [5.011, 1.108, 15.538], [10.352, 9.767, 17.503], [9.974, 3.862, 13.737], [8.671, 6.89, 15.836], [8.538, 1.687, 21.744], [3.288, 6.609, 19.932], [6.789, 6.608, 19.931], [8.536, 9.376, 21.692], [8.538, 5.496, 20.219], [8.525, 0.213, 18.174], [10.289, 6.61, 19.928], [1.537, 1.685, 21.742], [0.084, 2.185, 15.213], [6.823, 6.383, 16.652], [8.692, 1.703, 14.159], [10.314, 4.345, 17.548], [3.288, 8.082, 21.319], [5.037, 1.686, 21.743], [1.581, 0.164, 18.115], [10.377, 5.921, 16.243], [10.287, 1.359, 19.931], [4.011, 2.079, 14.046], [6.338, 3.453, 13.155], [5.038, 6.936, 21.744], [7.924, 10.263, 14.209], [6.787, 9.331, 19.735], [10.287, 4.083, 19.737], [8.625, 8.411, 17.141], [7.028, 9.566, 17.664], [7.827, 3.576, 14.33], [6.789, 8.081, 21.318], [1.213, 8.366, 17.114], [4.262, 2.323, 16.937], [5.034, 4.126, 21.692], [8.534, 4.128, 21.694], [3.189, 5.014, 15.907], [6.788, 1.359, 19.932], [3.748, 10.18, 15.71], [8.54, 6.935, 21.744], [5.038, 0.245, 20.219], [6.871, 0.151, 16.04], [5.073, 10.209, 18.064], [3.287, 4.082, 19.734], [3.187, 3.835, 17.487], [6.729, 4.606, 17.497], [1.536, 0.246, 20.216], [4.896, 5.04, 18.069], [5.037, 5.496, 20.219], [5.037, 9.376, 21.692], [8.536, 0.247, 20.219], [6.787, 4.081, 19.736], [6.158, 0.353, 13.693], [3.196, 9.449, 17.497], [1.536, 9.376, 21.69], [6.481, 3.506, 15.862], [8.57, 5.223, 18.14], [3.288, 9.33, 19.734], [10.288, 2.832, 21.32], [1.967, 6.628, 16.388], [1.537, 5.496, 20.219], [1.536, 6.936, 21.744], [1.755, 7.116, 14.426], [4.149, 7.106, 11.337], [5.411, 4.458, 11.896], [10.209, 0.377, 15.886], [7.007, 8.171, 14.22], [5.128, 6.197, 14.37], [4.91, 4.129, 14.572], [3.359, 6.153, 13.681], [4.912, 6.434, 16.249], [1.359, 1.796, 13.659], [5.751, 1.779, 12.536], [5.226, 9.139, 13.591], [9.965, 1.86, 12.397]]}, "run_times": ["melt and quench of 2 cells with the learned potential PET-MAD, 64 runs (156 atoms): 1,979 to 5,468 s each on 4 vCPUs (AMD EPYC, Intel Xeon).", "r²SCAN relaxation, 126 runs (156 atoms): 79 to 797 s each on 16 vCPUs (AMD EPYC, Intel Xeon).", "HSE06 single point, 4 runs (156 atoms): 360 to 636 s each on 16 vCPUs (AMD EPYC, Intel Xeon)."]}